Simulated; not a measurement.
{"formula": "MgNiPt2", "space_group": "I4/mmm", "property": "Bader charges", "method": {"name": "r²SCAN, with Bader's analysis of the density", "program": "our DFT code", "known_error": "In our tests on over 100 crystals, our DFT code's and VASP's mean charges of an element differed by 0.01 e in the median, and by about 0.3 e at most, in perchlorates, where our DFT code's match a calculation with all the electrons."}, "notes": ["A Bader charge is not an oxidation state: in a salt it's usually smaller, and in an alloy it also counts how the atoms share the space.", "Our own script averages the atoms' charges, and gives any maximum of the density on a bond between two like atoms of a non-metal or metalloid to those atoms.", "Electrons between the atoms, as in an electride, count as an atom's unless the density has a maximum there.", "The values leave out spin–orbit coupling.", "The remaining notes are on the crystal's structure and ground state.", "r²SCAN can give a metal moments that are too large, or that the real one lacks, and can choose the wrong order."], "values": {"mean_charges_e": {"Mg": 1.63, "Ni": 0.27, "Pt": -0.95}, "mean_basin_volumes_Å3": {"Mg": 4.8, "Ni": 11.6, "Pt": 20.3}}, "structure": {"cell": {"a": 3.951, "c": 7.299}, "sites": [["Mg", "2a", 0, 0, 0], ["Ni", "2b", 0, 0, 0.5], ["Pt", "4d", 0, 0.5, 0.25]], "relaxed_in": "r²SCAN", "starting_structure": "a calculated one from the Alexandria database"}, "ground_state": {"method": "r²SCAN", "program": "our DFT code", "energy_above_hull_meV_per_atom": 46, "magnetic_order": "ferromagnetic"}, "run_times": {"this_property": ["Our DFT code, r²SCAN single point with Bader charges (4 atoms, 3,888 k-points, spin-polarised): 95 s on 4 vCPUs (Intel Xeon)."]}}